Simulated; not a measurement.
{"formula": "PmCoH6", "space_group": "R-3m", "property": "band gap", "method": {"name": "HSE06, without phonons or spin–orbit coupling", "program": "our DFT code", "known_error": "In our tests on eight compounds of Cr, Fe, Co or Ni without moments, HSE06's gap was always wider than the measured one, by 0.5 to 2.3 eV, about as much as it lay above plain r²SCAN's."}, "notes": ["If this gap lies between the filled and the empty d levels of Co, HSE06 may overstate it, since in pyrite it sets such levels over 1 eV farther apart than GW does (Zhang and Jiang, 2021, Front. Chem. 9, 747972).", "HSE06's band edges were sought on its k-mesh, at points where the ground state's bands lie at or near their edges, and where its own levels pointed to a narrower gap. So a place that symmetry doesn't fix is usually taken from those bands, and is only rough.", "Real 4f levels can lie within the gap, and absorb light below it.", "Coordinates of k are in the reciprocal axes of the conventional cell.", "The remaining notes are on the crystal's structure and ground state.", "Pm is calculated as trivalent, with its 4f electrons held in the core, so their moment and levels are left out. Its PAW file is pslibrary's, regenerated with an added f projector that was set by agreement with VASP."], "structure": {"cell": {"a": 4.405, "c": 11.205}, "sites": [["Pm", "3a", 0, 0, 0], ["Co", "3b", 0, 0, 0.5], ["H", "18h", 0.1679, 0.8321, 0.2404]], "relaxed_in": "r²SCAN", "starting_structure": "a calculated one from the Alexandria database"}, "values": {"band_gap_eV": 2.66, "gap_type": "indirect", "valence_top_at": "Γ", "conduction_bottom_at": "zone-boundary point k = (0, 0.5, 1)", "least_direct_gap_eV": 3.54, "least_direct_gap_at": "near k = (0, 0.44, 0.89)"}, "ground_state": {"method": "r²SCAN", "program": "our DFT code", "energy_above_hull_meV_per_atom": 0, "band_gap_eV": 2.05, "magnetic_order_without_4f_moments": "none"}, "run_times": {"this_property": ["Our DFT code, HSE06 single point with band energies (8 atoms, 5×5×5 k-mesh, bands at 5 k-points): 15 s on 16 vCPUs (AMD EPYC)."]}}